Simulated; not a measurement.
{"formula": "Y5Sc4In4", "space_group": "I4/m", "property": "orbital make-up of the electronic states", "method": {"name": "r²SCAN, with Löwdin's projections of the states", "program": "our DFT code", "known_error": "In our tests on 61 crystals, our DFT code and VASP agreed within 0.05 eV on a centre and 1 point on a share nine times in ten, but another choice of orbitals often changes a share by 10 to 60% of itself, and typically moves a centre by 0.1 eV, or by 0.3 for an early metal's d and 0.7 for a metal's p."}, "notes": ["Our DFT code projects the states on free atoms' orbitals, made orthogonal by Löwdin's method, and our own script averages over energy, so counts and shares are approximate.", "A shell's centre is the mean energy of the middle 80% of its filled states, over all its element's atoms, and its marks are the means around their 10% and 90% points. Its count includes its share of the bonds, so a formally empty shell has one too.", "Energies are from the Fermi level, and states are counted down to −17 eV. A shell may have gaps between its marks, so its centre is a mean and needn't be a level. Weight in a distant band can pull a mark far out, and the centre too.", "Densities of states are of both spins, and are converged to about 5%, except beside narrow peaks and in dips. Those at the Fermi level are averaged over about 0.1 eV, so beside a steep edge they take in its tail.", "The rest of the states lies in shells that aren't named, such as most elements' outer s, or in no orbital, as between the atoms. Most metals' empty p shells aren't projected on, so their neighbours' counts and shares take in part of that weight.", "The d shells of Y and Sc are wide enough to take in part of the neighbours' states, so their weight in the filled states and at the Fermi level can be too high.", "These states are calculated without spin–orbit coupling, which would split In 5p."], "values": {"filled_shells": {"Y 4d": {"electrons_per_atom": 1.9, "centre_eV": -1.42, "lower_mark_eV": -4.5, "upper_mark_eV": -0.3}, "Sc 3d": {"electrons_per_atom": 1.8, "centre_eV": -0.94, "lower_mark_eV": -3.2, "upper_mark_eV": -0.1}, "In 5s": {"electrons_per_atom": 1.2, "centre_eV": -5.81, "lower_mark_eV": -6.6, "upper_mark_eV": -3.9}, "In 5p": {"electrons_per_atom": 2.8, "centre_eV": -1.68, "lower_mark_eV": -3.1, "upper_mark_eV": -0.6}}, "states_at_the_fermi_level_per_eV_per_atom": 0.71, "mean_states_per_eV_per_atom_in_ranges_from_the_fermi_level": {"−1.5 to 0 eV": 0.94, "−0.3 to 0 eV": 0.93, "0 to 0.3 eV": 0.99, "0 to 1.5 eV": 1.12}, "shares_at_the_fermi_level_percent": {"Sc 3d": 41, "Y 4d": 36, "In 5p": 14, "the rest": 8}, "states_at_the_fermi_level_per_eV_per_atom_of_its_element": {"Y 4d": 0.66, "Sc 3d": 0.94, "In 5s": 0.011, "In 5p": 0.33}}, "structure": {"cell": {"a": 12.253, "c": 4.751}, "sites": [["Y", "2a", 0, 0, 0], ["Y", "8h", 0.3061, 0.3848, 0], ["Sc", "8h", 0.0996, 0.5796, 0], ["In", "8h", 0.0762, 0.2479, 0]], "relaxed_in": "r²SCAN", "starting_structure": "a calculated one from the Alexandria database"}, "ground_state": {"method": "r²SCAN", "program": "our DFT code", "energy_above_hull_meV_per_atom": 38, "magnetic_order": "none"}, "notes_on_the_results": {"notes": ["Within 1.5 eV of the Fermi level the density of states, per eV and atom and averaged over about 0.1 eV, is highest (1.43) at +0.50 eV. It stays above half of that from +0.08 to +1.38 eV. Within 1.5 eV of the Fermi level it is lowest (0.63) at −1.45 eV."]}, "run_times": {"this_property": ["Our DFT code, r²SCAN single point with density of states (13 atoms, 8×8×8 k-mesh, 15×15×15 k-mesh for the density of states): 1.7 min on 16 vCPUs (AMD EPYC)."]}}